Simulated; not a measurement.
{"formula": "Cu2P2O7", "space_group": "C2/m", "property": "magnetic ground state among collinear orders", "method": {"name": "r²SCAN+U (U = 3 eV on Cu)", "program": "dft", "known_error": "It can choose the wrong order, or give one to a crystal that really has none, and on three antiferromagnets of divalent Cu in our tests, r²SCAN with a U made the strongest coupling 1.3 to 1.9 times the measured one. Its competing phases and elements may have used any of our builds. Put on one zero, their energies agreed within 0.13 meV per atom in nine of ten, but about one magnetic run in fifty ended in another state."}, "notes": ["The moments are spins alone, and a site's is that within a sphere whose radius is about 0.4 of its atom's shortest bond.", "A label such as O3 counts that element's sites, in the structure's order.", "In our tests on ten oxides and oxychlorides of divalent Cu, the gap in r²SCAN with a U missed measured ones by 0.4 eV on average, and was from 1.0 too narrow to 0.4 too wide."], "caution": "Some of these results are doubtful; see the notes after them.", "structure": {"cell": {"a": 6.892, "b": 8.129, "c": 4.571, "beta": 109.56}, "sites": [["Cu", "4g", 0, 0.3119, 0], ["P", "4i", 0.2008, 0, 0.4081], ["O", "2c", 0, 0, 0.5], ["O", "4i", 0.3794, 0, 0.7209], ["O", "8j", 0.204, 0.1549, 0.2269]], "relaxed_in": "r²SCAN+U (U = 3 eV on Cu)", "starting_structure": "a calculated one from the Open Quantum Materials Database"}, "values": {"magnetic_order": "antiferromagnetic", "kind_of_order_is_decided_in_this_method": true, "net_moment_μB_per_formula_unit": 0.0, "site_moments_μB": {"Cu": [0.76, -0.76], "O3": [0.04, -0.04]}, "list_of_orders": [{"order": "the ground state's order (spins opposed in all of the Cu–Cu pairs at 3.05 Å, all at 3.59 Å and all at 4.57 Å)", "energy_meV_per_magnetic_atom": -12.1}, {"order": "spins opposed in all of the Cu–Cu pairs at 3.05 Å, none at 3.59 Å and none at 4.57 Å", "energy_meV_per_magnetic_atom": -12.1}, {"order": "spins opposed in none of the Cu–Cu pairs at 3.05 Å, half at 3.59 Å and none at 4.57 Å", "energy_meV_per_magnetic_atom": -6.5}, {"order": "spins opposed in none of the Cu–Cu pairs at 3.05 Å, half at 3.59 Å and all at 4.57 Å", "energy_meV_per_magnetic_atom": -6.5}, {"order": "parallel spins", "energy_meV_per_magnetic_atom": 0}]}, "ground_state": {"method": "r²SCAN+U", "program": "dft", "energy_above_hull_meV_per_atom": 0}, "notes_on_the_results": {"notes": ["By their coarse meshes of k-points, the list's energies can be several meV off.", "The crystal's relaxation began in space group P1 with 11 atoms in the primitive cell, and ended within 0.03 Å of the higher symmetry of space group C2/m.", "Spins are opposed in all of the Cu–Cu pairs at 3.06 Å and in all at 3.59 Å.", "This is the lowest state found from 13 collinear starts. The list's distances and energies, per Cu, are from rougher runs with fewer k-points, on the structure relaxed from parallel spins. With the two compared states relaxed and with the full k-points, this state lies 12.3 meV per Cu below parallel spins. The list leaves out further states, from −6.0 up.", "The electrons with a U may settle in several states, and this is the lowest that a search found in this cell."]}}